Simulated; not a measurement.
{"formula": "Tl2SeO4", "space_group": "Pnma", "property": "electronic permittivity and Born charges", "method": {"name": "HSE06 perturbation theory, with the ions held, on the structure from r²SCAN", "program": "dft", "known_error": "In our tests of HSE06 on 19 crystals without moments, the electronic permittivity was typically 2% from the measured one, and at worst 35% too low."}, "notes": ["The indices and the reflectance, at normal incidence, hold well below the gap and above the vibrations, and the polarisability is by Clausius and Mossotti's relation. A single permittivity is a mean over directions, and the single index and the reflectance follow from the mean electronic permittivity. The principal indices are listed lowest first, and the birefringence is their spread.", "Tensors have x along a and y in the plane of a and b, and a Born tensor is that of the atom at its site's listed position, with a row for each direction of the field. An element's sites are numbered in the structure's order.", "The structure's stability wasn't tested in HSE06.", "The values leave out spin–orbit coupling.", "The remaining notes are on the crystal's structure and ground state.", "The gap in r²SCAN is typically 20 to 30% too narrow, by our tests.", "With spin–orbit coupling a gap in r²SCAN is usually too narrow, so it needn't be nearer the real one than the gap without."], "caution": "The crystal's structure or ground state is in some doubt; see the notes after the results.", "structure": {"cell": {"a": 8.008, "b": 5.874, "c": 11.257}, "sites": [["Tl", "4c", 0.0153, 0.25, 0.2226], ["Tl", "4c", 0.3252, 0.25, 0.9186], ["Se", "4c", 0.2933, 0.25, 0.5712], ["O", "4c", 0.2537, 0.25, 0.4265], ["O", "4c", 0.4953, 0.25, 0.5982], ["O", "8d", 0.2077, 0.0176, 0.6277]], "relaxed_in": "r²SCAN", "starting_structure": "a measured one from the Crystallography Open Database"}, "values": {"electronic_permittivity": 3.6, "refractive_index": 1.9, "principal_refractive_indices": [1.879, 1.901, 1.914], "birefringence": 0.035, "reflectance_below_the_gap": 0.096, "electronic_polarisability_Å3_per_formula_unit": 14.7, "electronic_permittivity_tensor": [[3.61, 0, 0], [0, 3.66, 0], [0, 0, 3.53]], "born_charges_e": [{"site": "Tl1", "mean": 1.84, "tensor": [[1.99, 0, 0], [0, 1.66, 0], [0.04, 0, 1.87]]}, {"site": "Tl2", "mean": 1.82, "tensor": [[1.89, 0, -0.16], [0, 1.99, 0], [-0.12, 0, 1.56]]}, {"site": "Se", "mean": 3.48, "tensor": [[3.03, 0, 0.03], [0, 3.93, 0], [0.3, 0, 3.47]]}, {"site": "O1", "mean": -1.84, "tensor": [[-1.33, 0, 0.08], [0, -1.7, 0], [0.09, 0, -2.48]]}, {"site": "O2", "mean": -1.69, "tensor": [[-2.44, 0, -0.12], [0, -1.39, 0], [-0.22, 0, -1.23]]}, {"site": "O3", "mean": -1.8, "tensor": [[-1.57, -0.3, 0.05], [-0.27, -2.24, 0.29], [-0.06, 0.3, -1.6]]}]}, "measured": ["Measured: refractive index 1.959 (orthorhombic, at 589 nm, middle principal value).", "Measured: refractive index 1.964 (at 589 nm, greatest principal value)."], "ground_state": {"method": "r²SCAN", "program": "dft", "energy_above_hull_meV_per_atom": 0, "magnetic_order": "none"}, "notes_on_the_results": {"notes": ["The remaining notes are on the crystal's structure and ground state.", "The ground state's band edges weren't searched for again with spin–orbit coupling, so its gap with that may be too wide."]}, "run_times": {"this_property": ["HSE06 single point (28 atoms, 8 k-points): 27 s on 16 vCPUs (AMD EPYC).", "HSE06 DFPT permittivity and Born charges with their ground state (28 atoms, 8 k-points, further k-points of its own for the field's response): 74 s on 32 vCPUs (AMD EPYC).", "Together these used 47 vCPU-minutes."]}}